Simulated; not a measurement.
{"formula": "Co5Si", "space_group": "P4/mmm", "property": "relaxed structure and formation energy", "method": {"name": "r²SCAN", "program": "dft", "known_error": "On magnetic metals in our tests, it missed measured formation enthalpies by 0.08 eV per atom and volumes by 2% on average. Its competing phases and elements may have used any of our builds. Put on one zero, their energies agreed within 0.13 meV per atom in nine of ten, but about one magnetic run in fifty ended in another state."}, "notes": ["A learned potential took the relaxation's first steps, and DFT finished it. No distortion of lower symmetry was looked for, except any that an order of spins or orbitals brings, so the crystal may be unstable against one.", "The hull is built from a list of measured and predicted phases of these elements, in the same method. Most of those were relaxed by a learned potential and then loosely by DFT, which in a few left the potential's cell as it was.", "In our tests the cohesive energies of 22 transition metals missed by 0.4 eV per atom on average, and a compound carries its elements' errors in proportion.", "The states at the Fermi level are averaged over about 0.1 eV.", "A label such as Co1 counts that element's sites, in the structure's order.", "The formation energy is relative to ferromagnetic fcc Co (lower in r²SCAN than its usual form) and diamond Si.", "r²SCAN puts the magnetic metals Cr, Fe and Co too low in energy beside many of their compounds, so one that has been made can seem unstable, most of all where that element is among its competing phases. In our tests, the formation energies of CoSb, Co₂P, Zr₂Co, HfCo₂, FeGe, FeSi and Cr₃Si lay about 0.1 to 0.2 eV per atom above measured ones, but those of Pt's alloys with Cr or Fe (CrPt₃, FePt, FePt₃ and Fe₃Pt) lay about as far below.", "r²SCAN can give a metal moments that are too large, or that the real one lacks, and can choose the wrong order."], "structure": {"cell": {"a": 2.654, "c": 9.108}, "sites": [["Co", "1a", 0, 0, 0], ["Co", "2g", 0, 0, 0.3491], ["Co", "2h", 0.5, 0.5, 0.173], ["Si", "1d", 0.5, 0.5, 0.5]], "relaxed_in": "r²SCAN", "before_relaxation": {"source": "a calculated one from the Alexandria database", "space_group": "P4/mmm", "cell": {"a": 2.61, "c": 9.557}, "sites": [["Co", "1a", 0, 0, 0], ["Co", "2g", 0, 0, 0.35], ["Co", "2h", 0.5, 0.5, 0.1718], ["Si", "1d", 0.5, 0.5, 0.5]]}}, "values": {"formation_energy_eV_per_atom": -0.102, "energy_above_hull_meV_per_atom": 58, "cohesive_energy_eV_per_atom": 4.82, "band_gap_eV": 0.0, "states_at_fermi_level_per_eV_per_atom": 0.6, "unenhanced_sommerfeld_coefficient_mJ_per_K2_per_mol_of_atoms": 1.4, "density_g_per_cm3": 8.35, "volume_Å3_per_atom": 10.69, "magnetic_order": "ferromagnetic", "kind_of_order_is_decided_in_this_method": true, "net_moment_μB_per_formula_unit": 7.65, "dimensions_of_bonding": 3, "is_polar": false, "nearest_neighbours_Å": {"Co–Si": 2.33, "Co–Co": 2.45}, "neighbours": {"Co1": "12 Co (8 at 2.45 and 4 at 2.65 Å) [cuboctahedron]", "Co2": "4 Si at 2.33 Å and 9 Co (4 at 2.47, 4 at 2.65 and 1 at 2.75 Å)", "Co3": "12 Co (4 at 2.45, 4 at 2.47 and 4 at 2.65 Å)", "Si": "8 Co at 2.33 Å and 4 Si at 2.65 Å"}, "lowest_mixture_of_other_formulas": [{"formula": "Co3Si", "space_group": "Fm-3m", "share_of_atoms": 0.667, "formation_energy_eV_per_atom": -0.24, "structure_is_by_analogy": true}, {"formula": "Co", "share_of_atoms": 0.333}], "energy_above_that_mixture_meV_per_atom": 58}, "notes_on_the_results": {"notes": ["Another structure of this formula, one from Alexandria in space group Pmmn, lies 15 meV per atom above the crystal."]}, "run_times": {"relaxation_and_ground_state": ["The learned potential PET-OMat, first guess at the structure, which DFT may not use (6 atoms): 11 s on 4 vCPUs (AMD EPYC).", "r²SCAN single point, 25 runs: from 8 s (6 atoms, 144 k-points, spin-polarised) to 59 s (12 atoms, 256 k-points, spin-polarised, light settings) on 4 vCPUs, summing to 11 min.", "r²SCAN single point, 5 runs (spin-polarised): from 5 s (12 atoms, 256 k-points, light settings) to 20 s (24 atoms, 128 k-points, light settings) on 16 vCPUs, summing to 46 s.", "r²SCAN relaxation, 4 runs (spin-polarised): from 14 s (6 atoms, 1,352 k-points, 4 steps) to 28 s (12 atoms, 300 k-points, 11 steps) on 16 vCPUs, summing to 87 s.", "r²SCAN single point (12 atoms, 256 k-points, spin-polarised, light settings): 33 s on 16 vCPUs (AMD EPYC).", "r²SCAN single point with band energies (6 atoms, 1,352 k-points, bands at 313 k-points, spin-polarised): 14 s on 16 vCPUs (AMD EPYC).", "Together these used 91 vCPU-minutes."]}}